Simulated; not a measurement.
{"formula": "ZnAl2O4", "space_group": "Fd-3m", "property": "the optical frequencies, with the atoms that move in each", "method": {"name": "lattice dynamics at Γ, starting from the crystal as relaxed in HSEsol", "program": "our DFT code", "run_in": "HSEsol", "as_run": ["Our DFT code calculated the vibrations at Γ by perturbation theory in HSEsol, for the relaxed crystal."], "in_general": "The harmonic frequencies at the zone centre of the primitive cell are calculated in the ground state's own method and magnetic order, for a metal or an insulator. They leave out the longitudinal shift, anharmonicity and the rest of the zone, so they can't show that a crystal is stable. Against 15 or more crystals' measurements, r²SCAN's and HSE06's highest frequency was typically 2 or 3% off, more if soft. Our DFT code gives the force constants, or VASP the forces on displaced atoms, from which our own scripts take them. The scripts impose the crystal's symmetry and the acoustic sum rule, and find the modes."}, "notes": ["Our DFT code calculated the vibrations at Γ by perturbation theory in HSEsol, for the relaxed crystal."], "structure": {"origin_choice": 2, "cell": {"a": 8.025}, "sites": [["Zn", "8a", 0.125, 0.125, 0.125], ["Al", "16d", 0.5, 0.5, 0.5], ["O", "32e", 0.264, 0.264, 0.264]], "relaxed_in": "HSEsol", "starting_structure": "a measured one from the Crystallography Open Database"}, "values": {"lowest_optical_vibration_at_Γ_in_cm⁻¹": 198, "highest_vibration_at_Γ_without_the_longitudinal_shift_in_cm⁻¹": 796}, "notes_on_the_results": {"notes": ["Optical vibrations at Γ in cm⁻¹, each with the element that has the largest share of its kinetic energy: 198 (×3, 94% Zn), 225 (×3, 55% Zn), 260 (×3, 78% Al), 369 (×3, 100% O), 405 (×2, 99% Al), 430 (×2, 100% O), 483 (×3, 78% O), 494 (×3, 62% Al), 519 (×3, 95% O), 557 (×3, 51% O), 614 (×2, 99% O), 673 (×3, 99% O), 673 (×3, 57% O), 681 (100% Al), 784 (100% O), 796 (100% O). In a polar crystal these are the transverse frequencies.", "Each element's frequency in cm⁻¹, if one of its atoms moved in every primitive cell, all in step, with the other atoms held, as a root mean square over sites and directions: Zn 233, Al 464 and O 541. The root mean square of all the frequencies at Γ, with the three acoustic ones as zero, is 486 cm⁻¹."]}, "run_times": {"this_calculation": ["Our DFT code, HSEsol DFPT Γ-point phonons with their ground state (14 atoms, 4×4×4 k-mesh): 3.6 min on 16 vCPUs (Intel Xeon)."]}}